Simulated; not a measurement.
{"formula": "C20H36N4O4P2S4", "space_group": "P-1", "property": "spin–orbit splittings at the band edges", "method": {"name": "r²SCAN with spin–orbit coupling", "program": "dft", "known_error": "In our tests on 11 semiconductors with no atom heavier than tellurium, r²SCAN's split-off energies were typically 5% under the measured ones (in Carrier and Wei, arXiv:cond-mat/0403409), while its gaps are usually too narrow, and its spin splittings have had only one test against measurement (Sakano et al., arXiv:1205.3005)."}, "notes": ["The bands, and so the gap, were made self-consistent with spin–orbit coupling, with no atom moved.", "The crystal has an inversion, which with time reversal keeps every level twofold, so no band's spins are split.", "Coordinates of k are in the reciprocal axes of the conventional cell.", "The remaining notes are on the crystal's structure and ground state.", "In a crystal of molecules, the gap in r²SCAN+rVV10 was typically 35 to 45% narrower than by G₀W₀ in our tests."], "structure": {"cell": {"a": 7.597, "b": 8.161, "c": 12.123, "alpha": 73.29, "beta": 78.11, "gamma": 78.33}, "sites": [["C", "2i", 0.0008, 0.3229, 0.5161], ["C", "2i", 0.0521, 0.7329, 0.9594], ["C", "2i", 0.1407, 0.9421, 0.7661], ["C", "2i", 0.1387, 0.5565, 0.5329], ["C", "2i", 0.1368, 0.3803, 0.5489], ["C", "2i", 0.2049, 0.7944, 0.8646], ["C", "2i", 0.2689, 0.7976, 0.1663], ["C", "2i", 0.3536, 0.7457, 0.5439], ["C", "2i", 0.3941, 0.1951, 0.8558], ["C", "2i", 0.4594, 0.6994, 0.1534], ["H", "2i", 0.0149, 0.1619, 0.0005], ["H", "2i", 0.0053, 0.1861, 0.5273], ["H", "2i", 0.0422, 0.9053, 0.7269], ["H", "2i", 0.0487, 0.3055, 0.0767], ["H", "2i", 0.0749, 0.0534, 0.7999], ["H", "2i", 0.1035, 0.6232, 0.0268], ["H", "2i", 0.1697, 0.7117, 0.1787], ["H", "2i", 0.2539, 0.9824, 0.6983], ["H", "2i", 0.246, 0.2861, 0.586], ["H", "2i", 0.251, 0.9035, 0.0885], ["H", "2i", 0.2447, 0.8517, 0.2415], ["H", "2i", 0.261, 0.2764, 0.8562], ["H", "2i", 0.3077, 0.8302, 0.901], ["H", "2i", 0.3445, 0.4979, 0.6296], ["H", "2i", 0.3911, 0.093, 0.9371], ["H", "2i", 0.423, 0.1347, 0.7831], ["H", "2i", 0.4558, 0.147, 0.4177], ["H", "2i", 0.486, 0.6409, 0.0797], ["P", "2i", 0.4946, 0.6357, 0.7496], ["O", "2i", 0.2936, 0.6442, 0.82], ["O", "2i", 0.4705, 0.5572, 0.2609], ["N", "2i", 0.2809, 0.5986, 0.5729], ["N", "2i", 0.48, 0.7452, 0.6111], ["S", "2i", 0.3091, 0.9197, 0.434], ["S", "2i", 0.332, 0.2878, 0.1888]], "relaxed_in": "r²SCAN+rVV10", "starting_structure": "a measured one from the Crystallography Open Database"}, "values": {"r²SCAN_gap_without_the_coupling_eV": 2.75, "r²SCAN_gap_with_the_coupling_eV": 2.75, "valence_top_at": "zone-boundary point k = (0.5, 0.5, 0)", "conduction_bottom_at": "zone-boundary point k = (0, 0, 0.5)", "valence_spin_splitting_meV": 0, "valence_spin_splitting_coefficient_α_eV_Å": 0, "conduction_spin_splitting_meV": 0, "conduction_spin_splitting_coefficient_α_eV_Å": 0}, "ground_state": {"method": "r²SCAN+rVV10", "program": "dft", "energy_above_hull_meV_per_atom": 138, "magnetic_order": "none"}, "notes_on_the_results": {"notes": ["Without the coupling, neither edge is a threefold level that lies clear of the other bands, so no split-off energy is given.", "The remaining notes are on the crystal's structure and ground state.", "Its volume ends 5% smaller than in the measured structure from which it began. The calculation leaves out thermal and zero-point expansion."]}, "run_times": {"this_property": ["r²SCAN single point, 2 runs (70 atoms): 16 s (18 k-points) and 49 s (75 k-points) on 16 vCPUs (Intel Xeon).", "r²SCAN single point with band energies, 3 runs (70 atoms, 18 k-points): from 8 s (bands at 15 k-points) to 68 s (bands at 96 k-points) on 16 vCPUs, summing to 1.8 min.", "r²SCAN+SOC single point with band energies (70 atoms, 18 k-points, with a search for the band edges over many further k-points): 23 s on 16 vCPUs (AMD EPYC).", "Together these used 52 vCPU-minutes."]}}